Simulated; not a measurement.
{"formula": "In7AlP8", "space_group": "F-43m", "property": "point defect", "of": {"defect": "In vacancy", "site": ["In", "4a", 0, 0, 0]}, "method": {"name": "HSE06 supercell at one k-point, with the atoms held where r²SCAN+rVV10 left them after a search in PBEsol, and corrected for its size", "program": "VASP 6.6.1, with our DFT code for the band gap and the permittivities, and pydefect 0.10.1 for the correction", "known_error": "This sort of defect wasn't checked systematically, but donors' levels deeper than 0.1 eV were 0.3 eV from measured ones on average, and anion vacancies' 0.5 eV."}, "notes": ["At a charge of −1 or above, the vacancy's holes can bond the anions around it in many ways. So further starting structures brought those anions together, or moved one towards the empty site. The most promising new structures, if any, were also relaxed in r²SCAN+rVV10, and count where it finds them clearly lower. A still lower one isn't ruled out.", "The remaining notes are on the crystal's structure and ground state.", "The gap in r²SCAN+rVV10 is typically 20 to 30% too narrow, by our tests."], "caution": "Some of these results are doubtful; see the notes after them.", "values": {"host_band_gap_eV": 1.7, "stable_charges": [1, -3], "further_charges_may_be_stable": true, "transition_levels": [{"charges": "+1/-3", "above_valence_band_eV": 1.29, "below_conduction_band_eV": 0.41}]}, "structure": {"cell": {"a": 11.663}, "sites": [["In", "4a", 0, 0, 0], ["In", "24g", 0.0006, 0.25, 0.25], ["Al", "4b", 0.5, 0.5, 0.5], ["P", "16e", 0.3806, 0.3806, 0.3806], ["P", "16e", 0.875, 0.875, 0.875]], "relaxed_in": "r²SCAN+rVV10", "starting_structure": "an ordered model of a disordered alloy, made by putting other elements into a structure from the Materials Project or the Crystallography Open Database and relaxing it with the learned potential PET-OMat"}, "ground_state": {"method": "r²SCAN+rVV10", "program": "our DFT code", "energy_above_hull_meV_per_atom": 9, "magnetic_order": "none"}, "notes_on_the_results": {"notes": ["Charges from +1 to −3 were calculated, in a supercell of 64 atoms whose images lie 11.7 Å apart. There, at one mean-value k-point, away from Γ, VASP relaxed 29 defect structures with PBEsol, and then, with r²SCAN+rVV10, the best at each charge that the defect held. A relaxation stops, often at its first step in the second functional, once it is predicted to gain under 4 meV more in the first or 8 meV in the second, and that gain is counted. One that runs out of steps may have up to 50 meV left. The size correction (after Kumagai and Oba) uses a static permittivity of 12.0. Of two sites it is on the one that is lowest at a charge of −3, by 0.25 eV in PBEsol. Its other charges were started only there, and on another site its levels may differ.", "VASP then ran HSE06 on five of the defect's structures and on the perfect cell, with the atoms held. Those are the states that were stable in r²SCAN or might become so, and the hybrid hasn't tested any other charge. The valence-band top is the perfect cell's highest level, moved by r²SCAN's step from its k-point to the true top, and the gap of 1.7 eV is HSE06's by our DFT code.", "A hybrid can put a charge's structures and spins in another order than r²SCAN+rVV10 does, and tends to favour bonds between anions. So any other one that r²SCAN+rVV10 had relaxed was to be repeated too, if by r²SCAN+rVV10's differences of energy it would come within 0.2 eV of being stable in HSE06, or within 0.8 eV where it has more such bonds than r²SCAN+rVV10's choice. That added two runs, at a charge of −1, but none of them changes the stable states.", "As the Fermi level rises through the gap, the defect's charge goes from +1 to −3. (+1/−3) lies 1.29 eV above the valence-band top and 0.41 eV below the conduction-band bottom.", "At a charge of −3, its 4 nearest P (at first 2.52 Å away) move about 0.35 Å inwards. At a charge of +1, one P atom nearby moves 2.6 Å, into the empty site, and then has 3 P at 2.25 Å.", "No charge more positive than +1 was calculated, though one was stable low in the gap for most such vacancies that we took further, so a level may be missing. At a charge of +1 it has in effect become P on In's site beside a vacancy of P. No barrier to that change was calculated, so a plain vacancy may persist, with other levels. Only the nearest neighbours are listed, so longer bonds may be left out.", "Separate calculations, on this crystal or similar ones, suggest that, at a charge of −2 or −3, the vacancy may have a lower structure than this search found, in which an atom of another element has left its own site for the empty one. So the values that this is estimated to change most aren't given, and others may be off by some tenths of an eV. The other values and notes are for the structures that were found, which may persist behind a barrier that wasn't calculated."]}, "run_times": {"this_property": ["Our DFT code, r²SCAN single point, 2 runs (16 atoms): 6 s (3×3×3 k-mesh) and 10 s (5×5×5 k-mesh) on 4 vCPUs (AMD EPYC).", "Our DFT code, r²SCAN single point with band energies, 3 runs (16 atoms): from 11 s (3×3×3 k-mesh, bands at 2 k-points) to 17 s (4×4×4 k-mesh, bands at 4 k-points) on 4 vCPUs (AMD EPYC), summing to 42 s.", "Our DFT code, HSE06 single point (16 atoms, 4×4×4 k-mesh): 47 s on 16 vCPUs (AMD EPYC).", "Our DFT code, r²SCAN DFPT Γ-point phonons, permittivity and Born charges with their ground state (16 atoms, 4×4×4 k-mesh, further k-points of its own for the field's response): 74 s on 16 vCPUs (AMD EPYC).", "pydefect, finite-size charge corrections, 36 runs: 2 to 3 s each on 4 vCPUs, summing to 75 s.", "Its runs, timed or not, include those on the perfect crystal, and the semilocal search for the defect's structures."]}}